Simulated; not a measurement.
{"formula": "ZnCoP2O7", "space_group": "C2", "property": "magnetic ordering temperature, exchange couplings and magnons", "method": {"name": "r²SCAN+U (U = 2.3 eV on Co) fit to collinear orders' energies, with a classical Monte Carlo", "program": "The DFT code and UppASD 6.0.2", "known_error": "On oxides and fluorides with a U it was mostly too low, and came within a quarter of the measured ordering temperature for 7 of 9 in our first test but only 1 of 11 in a second, where it gave 0.1 to 2 times the measured one, and it was far too high for a ferromagnetic iodide."}, "notes": ["The couplings are from the energies of collinear orders, with the relaxed crystal held. 10 runs were made, in cells of up to 22 atoms. The k-meshes have 36 to 48 points.", "They are fitted to E = −Σ J e·e over pairs of unit vectors, so a positive J favours parallel spins. There are 5 couplings, out to 7.0 Å, which take in those of longer bonds. They have as many terms as there are energies, so nothing tests the fit.", "The magnons are from linear spin-wave theory without anisotropy.", "The Curie–Weiss temperature is much rougher than an ordering temperature, and can have the wrong sign where couplings compete.", "A coupling's neighbours are the number of such pairs that an atom of its first site has, on average.", "With the same couplings, quantum spins S would have mean-field and Curie–Weiss temperatures (S + 1)/S times as large as these classical ones.", "With a U the couplings and magnons may still be too strong. Classical spins order too low, which can hide that in the temperature.", "The remaining notes are on the crystal's structure and ground state.", "In our tests on oxides, the gap in r²SCAN with a U missed measured ones by 0.5 eV on average, and was about as often too wide as too narrow.", "r²SCAN+U can choose the wrong magnetic order, or give one to a crystal that really has none."], "caution": "The crystal's structure or ground state is in some doubt; see the notes after the results.", "values": {"neel_temperature_K": 5.2, "mean_field_temperature_K": 7.6, "curie_weiss_temperature_K": -7.1, "model_keeps_the_order": true, "magnon_bandwidth_meV": 1.3, "fastest_magnon_speed_km_per_s": 0.92, "slowest_magnon_speed_km_per_s": 0.22, "mean_spins_with_what_they_induce_μB": {"Co": 3.0}, "chief_couplings": [{"pair": "Co–Co", "distance_Å": 4.5, "neighbours": 2, "spins": "opposed", "J_meV": -0.1}, {"pair": "Co–Co", "distance_Å": 5.28, "neighbours": 4, "spins": "parallel", "J_meV": 0.01}, {"pair": "Co–Co", "distance_Å": 6.41, "neighbours": 4, "spins": "opposed", "J_meV": -0.42}, {"pair": "Co–Co", "distance_Å": 6.54, "neighbours": 2, "spins": "parallel", "J_meV": 0.01}, {"pair": "Co–Co", "distance_Å": 7.0, "neighbours": 2, "spins": "opposed", "J_meV": 0.0}]}, "structure": {"cell": {"a": 6.539, "b": 8.3, "c": 4.505, "beta": 103.86}, "sites": [["Zn", "2a", 0, 0, 0], ["Co", "2a", 0, 0.3804, 0], ["P", "4c", 0.2172, 0.6921, 0.4073], ["O", "2b", 0, 0.6978, 0.5], ["O", "4c", 0.1203, 0.1905, 0.2869], ["O", "4c", 0.2237, 0.539, 0.2247], ["O", "4c", 0.2266, 0.8438, 0.2194]], "relaxed_in": "r²SCAN+U (U = 2.3 eV on Co)", "starting_structure": "a calculated one from the Open Quantum Materials Database"}, "ground_state": {"method": "r²SCAN+U", "program": "dft", "energy_above_hull_meV_per_atom": 12, "magnetic_order": "antiferromagnetic"}, "notes_on_the_results": {"notes": ["All of one atom's couplings add up to: Co +1.96 meV. In such a sum each counts as positive where it favours this order. In the model, parallel spins lie 1.9 meV per spin above this order, with the structure held.", "In the model this order is stable against every small turn, so no spiral, canting or other order lies lower.", "The remaining notes are on the crystal's structure and ground state.", "The crystal lies 12 meV per atom above another structure of this formula, one from the Materials Project in space group P2_1/c."]}, "run_times": {"this_property": ["r²SCAN+U single point, 6 runs (22 atoms, spin-polarised): from 26 s (36 k-points) to 38 s (45 k-points) on 4 vCPUs (AMD EPYC), summing to 3.0 min.", "r²SCAN+U single point, 4 runs (22 atoms, spin-polarised): from 15 s (48 k-points) to 23 s (40 k-points) on 16 vCPUs (AMD EPYC), summing to 71 s.", "UppASD, classical Heisenberg Monte Carlo temperature scan with the model's ground state and spin waves (2 spins and 14 couplings per cell, supercells of some thousands of spins): 14 s on 16 vCPUs (AMD EPYC).", "Together these used 35 vCPU-minutes."]}}